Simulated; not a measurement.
{"guest": "Sc", "face": "RuAl(100)", "about": "Sc in place of Ru, from the face inwards. That bears on whether it gathers at the face of a growing film of RuAl, or is buried in it. The face was cut from the crystal with a = 2.99 Å, with Al outermost.", "method": "Plane-wave PAW DFT in VASP 6.6.1, with its usual datasets at 450 eV. rev-vdW-DF2 made the structures, from the proposals of the learned potential PET-MAD. RPBE, BEEF-vdW and r²SCAN+rVV10 are single points on those, with all lengths scaled to each one's own lattice. The face is an ideal one, in a small cell with no other defect, and energies are electronic unless they say otherwise. The slab is Al40Ru32, 11.8 Å thick with its lowest 24 atoms held, in a cell of 0.72 nm² by 25.5 Å. Its k-mesh is 3×3 for structures and 4×4 shifted for energies, which are extrapolated from a Gaussian smearing of 0.2 eV, and have a dipole correction. The slab's runs have no spin, and each state was tested for a magnet from one start in rev-vdW-DF2. Against rev-vdW-DF2's, lengths are +1.0% in RPBE, +0.6% in BEEF-vdW, -0.4% in r²SCAN+rVV10. The guest is counted from solid Sc, and the atom that it replaces from solid Ru, which needn't be in equilibrium with this compound.", "search": "One Ru atom was replaced in each of 2 of its planes. At each site, PET-MAD relaxed 32 starts up to 1.5 Å off the site, and DFT the lowest one or two that stayed within 2.4 Å of it and left the other atoms on theirs. Any structure in which whole planes of the film had slid was set aside, even if lower, since these values are for the unfaulted film. The guest may be lower between the atoms, on top of the face, or where a neighbour has filled the site, none of which is sought here, and nor is any barrier.", "known_errors": ["Our check against measurements, mostly quoted ones, had only lone atoms in pure metals, with no halogen and only two on a lattice site. It added the interstitials' zero-point energies. For the deepest H's energy against the enthalpy of solution in the bulk, in 14 cases (H), rev-vdW-DF2 was off by a mean 0.11 eV (24% of their mean size), and by 21% in the changes between them, which met our mark. The first figure is 42% in RPBE, 52% in BEEF-vdW and 23% in r²SCAN+rVV10. For the face's state against the deepest, beside the enthalpy of segregation, in 15 cases (C, S, Si and H), rev-vdW-DF2 was off by a mean 0.29 eV (23% of their mean size), and by 56% in the changes between them, which missed our mark. The first figure is 25% in RPBE, 25% in BEEF-vdW and 30% in r²SCAN+rVV10. Those on a lattice site were off by 0.70 eV (50%) and 0.75 eV (79%), against measurements that we had marked beforehand as weak.", "In random samples, the differences between a case's states and tops moved by a mean 0.01 eV (1% of their mean size) and at most 0.10 eV, in 174 cases, with two more k-points each way in rev-vdW-DF2. Lone atoms' formation energies then moved by a mean 0.01 eV (1% of their mean size) and at most 0.14 eV, in 171 cases. The Bader charges' grid wasn't tested.", "Our DFT code, a second code with its own datasets, differed on the energies between states and tops by a mean 0.02 eV (1% of their mean size) and at most 0.14 eV, in 122 cases, and in r²SCAN+rVV10 by a mean 0.02 eV (1% of their mean size) and at most 0.15 eV, in 122 cases. It didn't repeat the formation energies.", "On lattice sites, a larger slab moved those differences in rev-vdW-DF2 by a mean 0.11 eV (13% of their mean size) and at most 0.53 eV, in 18 cases, and the formation energies by a mean 0.09 eV (5% of their mean size) and at most 0.59 eV, in 20 cases.", "Between the atoms, a larger slab moved those differences in rev-vdW-DF2 by a mean 0.08 eV (4% of their mean size) and at most 0.37 eV, in 9 cases, and the formation energies by a mean 0.05 eV (4% of their mean size) and at most 0.20 eV, in 9 cases.", "With three times the starts, on the same potential, 1 of 119 states and 1 of 15 tops were new or over 0.05 eV lower."], "sites": [{"site_under_the_outermost_atoms_Å": 1.3, "the_guest_lies": "in the site", "formation_energy_eV": {"rev-vdW-DF2": 0.88, "RPBE": 1.07, "BEEF-vdW": 1.03, "r²SCAN+rVV10": 1.17, "range": "0.29 eV, 28% of their mean size", "signs": "agree"}, "energy_over_that_at_4.3_Å_eV": {"rev-vdW-DF2": 0.72, "RPBE": 0.77, "BEEF-vdW": 0.77, "r²SCAN+rVV10": 0.87, "range": "0.15 eV, 19% of their mean size", "signs": "agree"}, "in_rev-vdW-DF2": {"move_off_the_site_Å": 0.06, "height_over_the_clean_face's_outermost_atoms_Å": -1.32, "nearest_neighbours_Å": {"Al": [2.72, 2.72, 2.72, 2.72, 2.74, 2.74, 2.74, 2.74], "Ru": [2.83, 2.9, 2.9, 2.9, 2.9]}, "bader_charge_e": 1.18, "largest_move_of_a_film_atom_Å": 0.24, "it_and_its_neighbours_Å": "Sc 0.00 0.00 -1.32; Al 2.25 0.00 0.21; Al -2.25 0.00 0.21; Al 0.00 2.25 0.21; Al 0.00 -2.25 0.21; Al 0.00 -2.25 -2.87; Al 2.25 0.00 -2.87; Al -2.26 0.00 -2.87; Al 0.00 2.26 -2.87; Ru 0.00 0.00 -4.15; Ru -2.05 2.05 -1.18; Ru 2.05 2.05 -1.18; Ru 2.05 -2.05 -1.18; Ru -2.05 -2.05 -1.18"}}, {"site_under_the_outermost_atoms_Å": 4.3, "the_guest_lies": "in the site", "formation_energy_eV": {"rev-vdW-DF2": 0.17, "RPBE": 0.3, "BEEF-vdW": 0.26, "r²SCAN+rVV10": 0.3, "range": "0.13 eV, 50% of their mean size", "signs": "agree"}, "in_rev-vdW-DF2": {"move_off_the_site_Å": 0.06, "height_over_the_clean_face's_outermost_atoms_Å": -4.24, "nearest_neighbours_Å": {"Al": [2.76, 2.76, 2.76, 2.76, 2.76, 2.76, 2.76, 2.76], "Ru": [2.84, 2.9, 2.9, 2.9, 2.91, 2.93]}, "bader_charge_e": 1.23, "largest_move_of_a_film_atom_Å": 0.21, "it_and_its_neighbours_Å": "Sc 0.00 0.00 -4.24; Al 2.24 0.00 -5.85; Al 0.00 2.24 -5.86; Al -2.24 0.00 -5.85; Al 0.00 -2.24 -5.85; Al 0.00 2.28 -2.68; Al 2.28 0.00 -2.69; Al 0.00 -2.28 -2.69; Al -2.28 0.00 -2.69; Ru 0.00 0.00 -1.40; Ru 2.05 2.05 -4.26; Ru -2.05 2.05 -4.26; Ru -2.05 -2.05 -4.26; Ru 2.05 -2.05 -4.26; Ru 0.00 0.00 -7.18"}}], "run_times": ["rev-vdW-DF2 single points on a crystal at several volumes in VASP, 3 runs (2 atoms): 370 to 442 s each on 16 vCPUs (AMD EPYC).", "RPBE single points on a crystal at several volumes in VASP, 3 runs (2 atoms): 29 to 56 s each on 16 vCPUs (AMD EPYC).", "BEEF-vdW single points on a crystal at several volumes in VASP, 3 runs (2 atoms): 378 to 589 s each on 16 vCPUs (AMD EPYC).", "r²SCAN+rVV10 single points on a crystal at several volumes in VASP, 3 runs (2 atoms): 96 to 231 s each on 16 vCPUs (AMD EPYC).", "a search with the learned potential PET-MAD, 3 runs (72 atoms): 42 to 69 s each on 16 vCPUs (AMD EPYC).", "rev-vdW-DF2 relaxation of a slab in VASP, with the learned potential PET-MAD choosing the steps, 4 runs (72 atoms): 845 to 1,344 s each on 16 vCPUs (AMD EPYC, Intel Xeon).", "rev-vdW-DF2 single point on a slab in VASP, with Bader's charges by critic2, 3 runs (72 atoms): 674 to 757 s each on 16 vCPUs (AMD EPYC).", "RPBE, BEEF-vdW and r²SCAN+rVV10 single points on a slab in VASP, 3 runs (72 atoms): 2,734 to 4,387 s each on 16 vCPUs (AMD EPYC, Intel Xeon).", "rev-vdW-DF2 test for spin in VASP, 3 runs (72 atoms): 1,881 to 2,737 s each on 16 vCPUs (AMD EPYC, Intel Xeon)."]}